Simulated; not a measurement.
{"formula": "La2Au4InGe3", "space_group": "P-4m2", "property": "optical response and colour of a metal", "method": {"name": "r²SCAN", "program": "dft", "known_error": "In our tests on 21 metals, its reflectance near 633 nm missed the measured one by 4 percentage points in the median, but by 19 to 28 in copper, TiN and AuAl₂, and in an earlier test by 38 in VN."}, "notes": ["The spectrum is that of independent particles, without local fields or spin–orbit coupling. The free electrons' damping isn't calculated, but taken as 0.1 eV. The transitions between bands are smeared by 0.1 eV, and their lifetimes, which would smooth peaks and dips, are left out.", "A reflectance is a flat surface's at normal incidence, and the colour is that of its mirror reflection in daylight. They and ε are means over polarisations. The film is free-standing and has that mean ε, and the sunlight is AM1.5G. The sphere is far smaller than the wavelength, and a value for a range is a mean over photon energy.", "r²SCAN puts the filled d bands of Au too high, so any transitions from them begin too low, in a true metal by some tenths of an eV. r²SCAN misplaces the f levels of La, so the transitions from or to them are unreliable.", "The lowest plasmon is taken as the first energy at which ε₁ rises through zero with an ε₂ under 2, or under 5 if that zero is sharp. The strongest peak of energy loss can lie far higher. Over 8 eV ε₁ often grazes zero, so the plasmon can be many eV wide, and another zero could have counted. Its energy hasn't been tested against measurement."], "values": {"unscreened_plasma_energy_of_free_electrons_eV": 4.25, "least_unscreened_plasma_energy_over_polarisations_eV": 3.39, "polarisation_of_plasmon_and_onset": "across c", "lowest_plasmon_eV": 12.65, "interband_onset_eV": null, "reflectance_percent": {"450 nm": 50, "550 nm": 53, "633 nm": 56, "650 nm": 56}, "permittivity_at_633_nm": {"ε1": -1.1, "ε2": 23}, "interband_ε2": {"0.5 eV": 55, "0.75 eV": 31, "1 eV": 22, "1.25 eV": 20, "1.5 eV": 22, "2 eV": 21, "3 eV": 14, "5 eV": 7.3}, "plasmonic_quality_−ε1/ε2_at_633_nm": 0.05, "colour_CIELAB": {"L*": 78, "a*": 2, "b*": 3, "C*": 3}, "sunlight_absorbed_by_an_opaque_piece_percent": 43, "daylight_through_a_10_nm_film_percent": 24, "width_of_hyperbolic_range_eV": 0.0, "absorption_of_a_small_sphere_in_water_um2_per_um3": {"400 to 700 nm": 15, "700 to 1350 nm": 6.1}, "mean_interband_ε2_from_800_to_2500_nm": 27}, "structure": {"cell": {"a": 4.423, "c": 11.109}, "sites": [["La", "2g", 0, 0.5, 0.2323], ["Au", "1a", 0, 0, 0], ["Au", "1b", 0.5, 0.5, 0], ["Au", "2g", 0, 0.5, 0.6455], ["In", "1c", 0.5, 0.5, 0.5], ["Ge", "1d", 0, 0, 0.5], ["Ge", "2g", 0, 0.5, 0.8704]], "relaxed_in": "r²SCAN", "starting_structure": "a calculated one from the Alexandria database"}, "ground_state": {"method": "r²SCAN", "program": "dft", "energy_above_hull_meV_per_atom": 13, "magnetic_order": "none"}, "notes_on_the_results": {"notes": ["The free electrons' plasma energy is 4.25 eV (4.6 across c and 3.4 along c). The plasmon is given for light polarised across c, where the crystal conducts best. That polarisation's ε₁ first rises through zero at 1.23 eV, but with an ε₂ of 20 that is too damped to count as a plasmon. The lowest zero that is sharp, or has little loss, is the plasmon at 12.65 eV.", "For light polarised across c, the ε₂ of the transitions between bands is already over 1 at 0.3 eV, the lowest energy that is looked at, so no onset is given. A clear window, in which it stays under 1 just above the plasmon, is looked for only where the plasmon lies under 5 eV.", "At 633 nm, depending on the polarisation, it reflects 58% across c and 54% along c, a contrast of 4 points.", "The absorption of a small sphere of it in water has no strong, clear peak between 0.5 and 5 eV, but rises to 67 μm² per μm³ by 5 eV. The sphere's plasmon needs ε₁ near −3.5 and a small ε₂.", "From 2.53 eV to 3.18 eV, ε₁ is negative for one polarisation and positive for another, and that is the widest of several such stretches. But to count as hyperbolic it has to be larger in size than ε₂ in both, and no such range is 0.05 eV wide. Within that stretch it comes nearest at 2.84 eV, where ε is −2.7 + 16i across c and 0.95 + 14i along c."]}, "run_times": {"this_property": ["r²SCAN single point with independent-particle optics (10 atoms, 294 k-points, 147-point k-mesh for the optics, 164 bands, k·p interpolation between the k-points): 83 s on 4 vCPUs (AMD EPYC)."]}}